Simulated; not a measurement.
{"material": "ScNi₂Ga on diamond(111)", "family": "contacts to diamond", "design": {"semiconductor": "diamond", "face": "(111)", "contact": "ScNi2Ga", "termination": null}, "name": "ScNi₂Ga on diamond(111)", "semiconductor": "diamond", "semiconductor_face": "(111)", "contact": "ScNi2Ga", "contact_structure": "relaxed from COD 1523490", "contact_space_group": "Fm-3m", "spin": "none, so any magnetic order is left out", "terminating_element": null, "segregated_element": null, "method": "Periodic cells of alternating semiconductor and contact, each with two interfaces and its own orientation of the contact, which takes the strain. The learned potential PET-MAD chose each cell's endings and arrangement. Our DFT code then relaxed all but the semiconductor's middle in r²SCAN (PAW, 480 eV). A barrier joins r²SCAN's Fermi level to the bulk's HSE06 band edges through the electrostatic potential in that middle, with spin–orbit coupling in the valence edge. It and the interface energy are means of the cell's two interfaces. The interface energy is against the bulk semiconductor and the strained contact, whose strain energy is the learned potential's, at the chemical potentials given, which are in the middle of any range that is left free, and against the pure element for any added atoms. That with no reservoir has each cell at the potentials that favour it least, of those that the two crystals allow. A relaxation has settled once its forces are under 0.12 eV/Å and the next step promises under 0.03 eV, or once they are under 0.35 eV/Å and two steps have gained under 0.03 eV.", "check_against_measurements": {"summary": "This method failed its comparison with measurements on such contacts. Against published hole barriers of 38 contacts on bare or terminated diamond, it was 0.62 eV off (root mean square), and 0.31 eV too high on average. The difference between two contacts or terminations was 0.66 eV off, which ties with the 0.67 eV of predicting none. Compounds and interface energies are unchecked. That comparison came before terminated faces were made to keep their order, and a rerun of most of those cases was no better. The calculated gap is 5.30 eV, against a measured 5.47 (as quoted by Baumann and Nemanich, Journal of Applied Physics 83, 2072, 1998). So these values are this method's, and aren't known to be a real contact's.", "properties": {}}, "notes": ["with one cell, the barrier is that of the arrangement found, and another search could give a different one", "every interface is clean and at 0 K; the search lets the outer 3 to 4 Å of each crystal mix, which for a reactive metal can take up most or all of the contact, as that may be only 11 Å thick", "the search is short and can miss the lowest arrangement, and the barriers have no image lowering or band bending", "the k-mesh is shifted to leave out the zone's centre, so states at a band's very edge aren't sampled; a negative barrier means that the Fermi level lies in the band, and its size is rough", "VASP supplied the band edges' small steps from the k-mesh to the true extrema, and the spin–orbit shift"], "electron_barrier_eV": 4.03, "hole_barrier_eV": 1.26, "hse06_band_gap_eV": 5.3, "interface_energy_J_per_m2": 2.71, "interface_energy_with_no_reservoir_J_per_m2": 3.38, "values_are": "means over the cells", "cells_without_a_result": 0, "barrier_standard_error_eV": 0.14, "barrier_standard_error_is": "from the 0.14 eV by which such a contact's cells usually scatter", "chemical_potentials_against_the_elements_eV": {"C": 0.0, "Sc": -0.76, "Ni": -0.38, "Ga": -0.76}, "cells": [{"contact_face": "(100)", "contact_strains_percent": [3.0, -0.9], "area_angstrom2": 54.9, "formula": "C180Ga14Ni24Sc16", "electron_barrier_eV": 4.03, "hole_barrier_eV": 1.26, "interface_energy_J_per_m2": 2.71, "k_mesh": [6, 2, 1], "largest_force_eV_per_angstrom": 0.206, "relaxation_settled": true, "thickest_mixed_layer_angstrom": 0.0, "contact_atoms": 54, "contact_atoms_over_3.6_angstrom_from_the_semiconductors": 39, "structure_from_the_learned_potential": {"lattice_angstrom": [[0.0, 4.361, 0.0], [-12.589, 0.0, 0.0], [3.315, -0.13, 32.863]], "species": ["Sc", "Sc", "Ga", "Sc", "Ga", "Ga", "Ni", "Ni", "Ni", "Ni", "Ni", "Ni", "Ga", "Ga", "Sc", "Sc", "Sc", "Sc", "C", "C", "C", "C", "C", "C", "C", "C", "C", "C", "C", "C", "C", "C", "C", "C", "C", "C", "C", "C", "C", "C", "C", "C", "C", "C", "C", "C", "C", "C", "C", "C", "C", "C", "C", "C", "C", "C", "C", "C", "C", "C", "C", "C", "C", "C", "C", "C", "C", "C", "C", "C", "C", "C", "C", "C", "C", "C", "C", "C", "C", "C", "C", "C", "C", "C", "C", "C", "C", "C", "C", "C", "C", "C", "C", "C", "C", "C", "C", "C", "C", "C", "C", "C", "C", "C", "C", "C", "C", "C", "C", "C", "C", "C", "C", "C", "C", "C", "C", "C", "C", "C", "C", "C", "C", "C", "C", "C", "C", "C", "C", "C", "C", "C", "C", "C", "C", "C", "C", "C", "C", "C", "C", "C", "C", "C", "C", "C", "C", "C", "C", "C", "C", "C", "C", "C", "C", "C", "C", "C", "C", "C", "C", "C", "C", "C", "C", "C", "C", "C", "C", "C", "C", "C", "C", "C", "C", "C", "C", "C", "C", "C", "C", "C", "C", "C", "C", "C", "C", "C", "C", "C", "C", "C", "C", "C", "C", "C", "C", "C", "Sc", "Sc", "Sc", "Ga", "Ga", "Ga", "Ni", "Ni", "Ni", "Ni", "Ni", "Ni", "Ga", "Ga", "Ga", "Sc", "Sc", "Sc", "Ni", "Ni", "Ni", "Ni", "Ni", "Ni", "Sc", "Sc", "Sc", "Ga", "Ga", "Ga", "Ni", "Ni", "Ni", "Ni", "Ni", "Ni"], "cartesian_positions_angstrom": [[-1.669, 4.125, -13.524], [-5.866, 4.102, -13.523], [-3.767, 1.969, -13.517], [-10.063, 4.031, -13.498], [-12.157, 1.857, -13.474], [-7.968, 1.836, -13.475], [-1.728, 1.96, -12.118], [-5.805, 1.935, -12.119], [-3.769, 4.238, -12.068], [-10.063, 1.866, -12.059], [-7.942, 3.933, -12.044], [-12.187, 3.949, -12.043], [-5.793, 4.063, -10.599], [-1.746, 4.079, -10.596], [-12.388, 1.746, -10.345], [-7.734, 1.738, -10.347], [-3.766, 2.05, -10.247], [-10.064, 4.131, -10.206], [-6.301, 0.713, -8.511], [-1.258, 0.709, -8.505], [-2.505, 2.932, -8.496], [-5.054, 2.931, -8.506], [-8.814, 0.727, -8.473], [-11.332, 0.722, -8.47], [-3.777, 0.73, -8.471], [-0.001, 2.909, -8.458], [-7.552, 2.913, -8.459], [-10.073, 2.876, -8.428], [-2.517, 1.456, -8.034], [-5.04, 1.46, -8.048], [-3.778, 3.648, -8.034], [-0.004, 1.446, -7.997], [-7.549, 1.446, -8.009], [-1.255, 3.628, -7.995], [-11.337, 3.618, -7.985], [-6.301, 3.634, -8.001], [-8.805, 3.622, -7.99], [-10.074, 1.444, -7.977], [-1.263, 3.644, -6.417], [-2.512, 1.46, -6.425], [-3.783, 3.63, -6.431], [-0.009, 1.452, -6.405], [-6.298, 3.642, -6.426], [-11.331, 3.634, -6.401], [-5.031, 1.462, -6.439], [-7.553, 1.456, -6.425], [-10.078, 1.441, -6.406], [-8.818, 3.633, -6.407], [-2.525, 4.365, -5.921], [-7.55, 0.004, -5.91], [-3.775, 2.182, -5.925], [-6.292, 2.184, -5.923], [-1.266, 2.188, -5.91], [-5.036, 0.007, -5.923], [-12.591, 0.0, -5.903], [-8.82, 2.174, -5.908], [-10.072, 4.354, -5.899], [-11.33, 2.179, -5.908], [-7.554, 0.001, -4.365], [-2.517, 4.364, -4.368], [-3.776, 2.181, -4.371], [-1.26, 2.182, -4.365], [-12.589, -0.001, -4.359], [-6.297, 2.187, -4.367], [-10.077, 4.362, -4.354], [-8.818, 2.173, -4.361], [-11.336, 2.178, -4.36], [-5.038, 0.001, -4.37], [-3.775, 0.725, -3.854], [-5.035, 2.909, -3.854], [-1.258, 0.731, -3.854], [-2.515, 2.908, -3.854], [-11.336, 0.726, -3.841], [-0.005, 2.909, -3.848], [-8.813, 0.722, -3.846], [-10.075, 2.905, -3.849], [-6.296, 0.732, -3.851], [-7.562, 2.908, -3.851], [-3.777, 0.727, -2.313], [-5.036, 2.907, -2.313], [-1.259, 0.727, -2.313], [-2.518, 2.907, -2.313], [-11.33, 0.727, -2.313], [0.0, 2.907, -2.313], [-8.812, 0.727, -2.313], [-10.071, 2.907, -2.313], [-6.294, 0.727, -2.313], [-7.553, 2.907, -2.313], [-2.518, 1.454, -1.799], [-3.777, 3.634, -1.799], [0.0, 1.454, -1.799], [-1.259, 3.634, -1.799], [-10.071, 1.454, -1.799], [-11.33, 3.634, -1.799], [-7.553, 1.454, -1.799], [-8.812, 3.634, -1.799], [-5.036, 1.454, -1.799], [-6.294, 3.634, -1.799], [-2.518, 1.454, -0.257], [-3.777, 3.634, -0.257], [0.0, 1.454, -0.257], [-1.259, 3.634, -0.257], [-10.071, 1.454, -0.257], [-11.33, 3.634, -0.257], [-7.553, 1.454, -0.257], [-8.812, 3.634, -0.257], [-5.036, 1.454, -0.257], [-6.294, 3.634, -0.257], [-1.259, 2.18, 0.257], [-2.518, 4.361, 0.257], [-11.33, 2.18, 0.257], [0.0, 4.361, 0.257], [-8.812, 2.18, 0.257], [-10.071, 4.361, 0.257], [-6.294, 2.18, 0.257], [-7.553, 4.361, 0.257], [-3.777, 2.18, 0.257], [-5.036, 4.361, 0.257], [-1.259, 2.18, 1.799], [-2.518, 4.361, 1.799], [-11.33, 2.18, 1.799], [0.0, 4.361, 1.799], [-8.812, 2.18, 1.799], [-10.071, 4.361, 1.799], [-6.294, 2.18, 1.799], [-7.553, 4.361, 1.799], [-3.777, 2.18, 1.799], [-5.036, 4.361, 1.799], [0.0, 2.907, 2.313], [-1.259, 0.727, 2.313], [-10.071, 2.907, 2.313], [-11.33, 0.727, 2.313], [-7.553, 2.907, 2.313], [-8.812, 0.727, 2.313], [-5.036, 2.907, 2.313], [-6.294, 0.727, 2.313], [-2.518, 2.907, 2.313], [-3.777, 0.727, 2.313], [-0.007, 2.912, 3.85], [-1.261, 0.725, 3.854], [-10.072, 2.908, 3.852], [-11.338, 0.725, 3.854], [-7.552, 2.903, 3.851], [-8.816, 0.728, 3.849], [-5.042, 2.907, 3.85], [-6.299, 0.727, 3.856], [-2.522, 2.906, 3.847], [-3.78, 0.724, 3.846], [-8.809, 3.636, 4.363], [-2.523, 1.452, 4.359], [-1.266, 3.632, 4.364], [-10.075, 1.453, 4.362], [-11.333, 3.629, 4.362], [-6.299, 3.633, 4.363], [-0.003, 1.46, 4.36], [-3.783, 3.633, 4.358], [-5.037, 1.453, 4.358], [-7.56, 1.451, 4.363], [-8.815, 3.637, 5.912], [-1.259, 3.633, 5.904], [-2.516, 1.446, 5.905], [-11.332, 3.637, 5.911], [-10.078, 1.45, 5.913], [-6.299, 3.63, 5.912], [-3.779, 3.634, 5.906], [-12.59, 1.455, 5.909], [-5.035, 1.456, 5.908], [-7.555, 1.454, 5.913], [-2.517, 4.351, 6.399], [-10.074, -0.0, 6.416], [-1.265, 2.182, 6.406], [-8.814, 2.184, 6.41], [-12.591, 0.005, 6.407], [-5.039, 4.363, 6.408], [-6.3, 2.173, 6.424], [-3.769, 2.177, 6.409], [-11.332, 2.177, 6.419], [-7.555, 4.359, 6.411], [-2.514, 0.01, 7.961], [-10.078, 0.007, 7.993], [-7.56, 0.01, 7.986], [-8.818, 2.195, 7.995], [-12.599, 4.358, 7.996], [-1.269, 2.183, 8.005], [-5.039, 4.35, 7.997], [-11.336, 2.183, 8.018], [-6.296, 2.179, 8.022], [-3.78, 2.19, 8.009], [-1.277, 0.714, 8.444], [-5.044, 2.913, 8.446], [-8.818, 0.735, 8.439], [-12.593, 2.915, 8.438], [-3.765, 0.712, 8.43], [-10.083, 2.924, 8.481], [-2.521, 2.93, 8.471], [-7.551, 2.925, 8.477], [-11.341, 0.713, 8.486], [-6.297, 0.707, 8.49], [-4.709, 1.636, 10.231], [-0.384, 1.667, 10.242], [-8.838, 1.966, 10.316], [-2.549, 3.868, 10.514], [-10.905, 3.988, 10.537], [-6.783, 3.978, 10.537], [-4.649, 3.828, 12.006], [-0.452, 3.865, 12.011], [-8.842, 4.135, 12.025], [-2.55, 1.67, 12.033], [-6.752, 1.789, 12.066], [-10.928, 1.824, 12.066], [-4.642, 1.704, 13.422], [-0.456, 1.734, 13.416], [-8.841, 1.85, 13.458], [-2.551, 3.879, 13.45], [-6.74, 3.961, 13.464], [-10.944, 3.99, 13.464], [-10.942, 1.814, 14.922], [-6.74, 1.778, 14.926], [-2.555, 1.698, 14.908], [-0.455, 3.959, 14.957], [-8.841, 3.983, 14.97], [-4.645, 3.9, 14.962], [-8.842, 1.787, 16.415], [-4.644, 1.728, 16.406], [-0.456, 1.781, 16.389], [-10.941, 3.981, 16.403], [-6.743, 3.931, 16.409], [-2.554, 3.928, 16.4], [-8.842, 3.964, 17.849], [-4.652, 3.899, 17.851], [-0.455, 3.972, 17.831], [-10.949, 1.82, 17.886], [-6.742, 1.721, 17.889], [-2.546, 1.79, 17.89]]}, "structure_relaxed_in_r2scan": {"lattice_angstrom": [[0.0, 4.361, 0.0], [-12.589, 0.0, 0.0], [3.304, -0.182, 32.785]], "species": ["Sc", "Sc", "Ga", "Sc", "Ga", "Ga", "Ni", "Ni", "Ni", "Ni", "Ni", "Ni", "Ga", "Ga", "Sc", "Sc", "Sc", "Sc", "C", "C", "C", "C", "C", "C", "C", "C", "C", "C", "C", "C", "C", "C", "C", "C", "C", "C", "C", "C", "C", "C", "C", "C", "C", "C", "C", "C", "C", "C", "C", "C", "C", "C", "C", "C", "C", "C", "C", "C", "C", "C", "C", "C", "C", "C", "C", "C", "C", "C", "C", "C", "C", "C", "C", "C", "C", "C", "C", "C", "C", "C", "C", "C", "C", "C", "C", "C", "C", "C", "C", "C", "C", "C", "C", "C", "C", "C", "C", "C", "C", "C", "C", "C", "C", "C", "C", "C", "C", "C", "C", "C", "C", "C", "C", "C", "C", "C", "C", "C", "C", "C", "C", "C", "C", "C", "C", "C", "C", "C", "C", "C", "C", "C", "C", "C", "C", "C", "C", "C", "C", "C", "C", "C", "C", "C", "C", "C", "C", "C", "C", "C", "C", "C", "C", "C", "C", "C", "C", "C", "C", "C", "C", "C", "C", "C", "C", "C", "C", "C", "C", "C", "C", "C", "C", "C", "C", "C", "C", "C", "C", "C", "C", "C", "C", "C", "C", "C", "C", "C", "C", "C", "C", "C", "C", "C", "C", "C", "C", "C", "Sc", "Sc", "Sc", "Ga", "Ga", "Ga", "Ni", "Ni", "Ni", "Ni", "Ni", "Ni", "Ga", "Ga", "Ga", "Sc", "Sc", "Sc", "Ni", "Ni", "Ni", "Ni", "Ni", "Ni", "Sc", "Sc", "Sc", "Ga", "Ga", "Ga", "Ni", "Ni", "Ni", "Ni", "Ni", "Ni"], "cartesian_positions_angstrom": [[-1.679, 4.186, -13.476], [-5.856, 4.13, -13.476], [-3.768, 2.012, -13.478], [-10.064, 4.058, -13.441], [-12.162, 1.882, -13.412], [-7.962, 1.846, -13.412], [-1.737, 2.031, -12.097], [-5.801, 1.963, -12.094], [-3.767, 4.297, -11.958], [-10.061, 1.878, -11.992], [-7.932, 3.927, -11.972], [-12.191, 3.944, -11.97], [-5.795, 4.075, -10.543], [-1.745, 4.088, -10.54], [-12.413, 1.737, -10.32], [-7.715, 1.724, -10.318], [-3.77, 2.069, -10.228], [-10.066, 4.138, -10.188], [-6.294, 0.706, -8.497], [-1.259, 0.708, -8.498], [-2.501, 2.93, -8.482], [-5.051, 2.93, -8.482], [-8.818, 0.717, -8.466], [-11.324, 0.717, -8.467], [-3.777, 0.725, -8.45], [-0.003, 2.915, -8.444], [-7.551, 2.913, -8.445], [-10.072, 2.866, -8.424], [-2.512, 1.456, -8.024], [-5.043, 1.456, -8.024], [-3.776, 3.648, -8.02], [-0.002, 1.444, -7.998], [-7.552, 1.443, -7.997], [-1.25, 3.632, -7.984], [-11.335, 3.621, -7.99], [-6.303, 3.63, -7.985], [-8.807, 3.621, -7.991], [-10.071, 1.439, -7.979], [-1.259, 3.636, -6.421], [-2.516, 1.458, -6.428], [-3.776, 3.639, -6.429], [-0.002, 1.45, -6.417], [-6.292, 3.635, -6.422], [-11.326, 3.633, -6.408], [-5.036, 1.46, -6.429], [-7.555, 1.45, -6.417], [-10.071, 1.444, -6.406], [-8.813, 3.634, -6.41], [-2.517, 4.364, -5.921], [-7.551, -0.002, -5.914], [-3.775, 2.185, -5.929], [-6.294, 2.181, -5.921], [-1.26, 2.182, -5.918], [-5.035, 0.004, -5.923], [-12.589, -0.002, -5.915], [-8.814, 2.179, -5.914], [-10.07, 4.355, -5.906], [-11.329, 2.177, -5.915], [-7.549, 0.002, -4.366], [-2.52, 4.365, -4.37], [-3.774, 2.182, -4.374], [-1.258, 2.179, -4.368], [-12.589, -0.001, -4.367], [-6.295, 2.184, -4.371], [-10.074, 4.362, -4.362], [-8.811, 2.175, -4.364], [-11.328, 2.18, -4.366], [-5.034, 0.001, -4.372], [-3.779, 0.729, -3.858], [-5.033, 2.907, -3.86], [-1.258, 0.727, -3.856], [-2.517, 2.91, -3.86], [-11.333, 0.728, -3.854], [0.001, 2.906, -3.856], [-8.81, 0.722, -3.854], [-10.068, 2.909, -3.855], [-6.291, 0.731, -3.857], [-7.555, 2.908, -3.856], [-3.777, 0.727, -2.313], [-5.036, 2.907, -2.313], [-1.259, 0.727, -2.313], [-2.518, 2.907, -2.313], [-11.33, 0.727, -2.313], [0.0, 2.907, -2.313], [-8.812, 0.727, -2.313], [-10.071, 2.907, -2.313], [-6.294, 0.727, -2.313], [-7.553, 2.907, -2.313], [-2.518, 1.454, -1.799], [-3.777, 3.634, -1.799], [0.0, 1.454, -1.799], [-1.259, 3.634, -1.799], [-10.071, 1.454, -1.799], [-11.33, 3.634, -1.799], [-7.553, 1.454, -1.799], [-8.812, 3.634, -1.799], [-5.036, 1.454, -1.799], [-6.294, 3.634, -1.799], [-2.518, 1.454, -0.257], [-3.777, 3.634, -0.257], [0.0, 1.454, -0.257], [-1.259, 3.634, -0.257], [-10.071, 1.454, -0.257], [-11.33, 3.634, -0.257], [-7.553, 1.454, -0.257], [-8.812, 3.634, -0.257], [-5.036, 1.454, -0.257], [-6.294, 3.634, -0.257], [-1.259, 2.18, 0.257], [-2.518, 4.361, 0.257], [-11.33, 2.18, 0.257], [0.0, 4.361, 0.257], [-8.812, 2.18, 0.257], [-10.071, 4.361, 0.257], [-6.294, 2.18, 0.257], [-7.553, 4.361, 0.257], [-3.777, 2.18, 0.257], [-5.036, 4.361, 0.257], [-1.259, 2.18, 1.799], [-2.518, 4.361, 1.799], [-11.33, 2.18, 1.799], [0.0, 4.361, 1.799], [-8.812, 2.18, 1.799], [-10.071, 4.361, 1.799], [-6.294, 2.18, 1.799], [-7.553, 4.361, 1.799], [-3.777, 2.18, 1.799], [-5.036, 4.361, 1.799], [0.0, 2.907, 2.313], [-1.259, 0.727, 2.313], [-10.071, 2.907, 2.313], [-11.33, 0.727, 2.313], [-7.553, 2.907, 2.313], [-8.812, 0.727, 2.313], [-5.036, 2.907, 2.313], [-6.294, 0.727, 2.313], [-2.518, 2.907, 2.313], [-3.777, 0.727, 2.313], [0.001, 2.911, 3.855], [-1.256, 0.728, 3.856], [-10.067, 2.91, 3.856], [-11.329, 0.727, 3.858], [-7.552, 2.909, 3.857], [-8.809, 0.73, 3.857], [-5.037, 2.905, 3.856], [-6.296, 0.726, 3.859], [-2.518, 2.907, 3.854], [-3.776, 0.726, 3.857], [-8.81, 3.638, 4.369], [-2.516, 1.455, 4.365], [-1.258, 3.634, 4.365], [-10.068, 1.456, 4.366], [-11.327, 3.633, 4.368], [-6.294, 3.632, 4.371], [0.002, 1.458, 4.367], [-3.779, 3.632, 4.364], [-5.036, 1.452, 4.369], [-7.553, 1.458, 4.371], [-8.815, 3.644, 5.918], [-1.252, 3.635, 5.912], [-2.52, 1.45, 5.913], [-11.331, 3.632, 5.917], [-10.07, 1.457, 5.917], [-6.295, 3.632, 5.922], [-3.778, 3.634, 5.911], [-12.588, 1.457, 5.919], [-5.036, 1.449, 5.922], [-7.554, 1.456, 5.922], [-2.516, 4.356, 6.405], [-10.077, 0.006, 6.422], [-1.261, 2.18, 6.413], [-8.813, 2.191, 6.418], [-12.585, 0.005, 6.417], [-5.036, 4.358, 6.42], [-6.296, 2.175, 6.425], [-3.777, 2.18, 6.416], [-11.325, 2.176, 6.424], [-7.552, 4.365, 6.421], [-2.515, -0.0, 7.961], [-10.068, 0.011, 7.993], [-7.556, 0.013, 7.991], [-8.812, 2.194, 7.999], [-12.597, 4.356, 7.999], [-1.263, 2.184, 8.008], [-5.029, 4.352, 8.007], [-11.329, 2.183, 8.016], [-6.296, 2.184, 8.02], [-3.769, 2.18, 8.013], [-1.277, 0.71, 8.434], [-5.037, 2.914, 8.437], [-8.813, 0.729, 8.445], [-12.582, 2.918, 8.436], [-3.754, 0.704, 8.441], [-10.085, 2.932, 8.479], [-2.516, 2.927, 8.485], [-7.544, 2.934, 8.484], [-11.338, 0.715, 8.49], [-6.29, 0.715, 8.49], [-4.728, 1.624, 10.234], [-0.401, 1.68, 10.245], [-8.851, 2.039, 10.289], [-2.556, 3.844, 10.474], [-10.941, 4.021, 10.494], [-6.775, 3.993, 10.494], [-4.654, 3.781, 11.888], [-0.472, 3.837, 11.914], [-8.857, 4.25, 11.888], [-2.567, 1.62, 11.994], [-6.758, 1.777, 12.027], [-10.948, 1.851, 12.034], [-4.657, 1.682, 13.382], [-0.471, 1.727, 13.375], [-8.854, 1.878, 13.408], [-2.572, 3.845, 13.413], [-6.759, 3.952, 13.408], [-10.945, 4.009, 13.416], [-10.944, 1.833, 14.9], [-6.755, 1.768, 14.887], [-2.577, 1.659, 14.89], [-0.465, 3.964, 14.929], [-8.845, 3.972, 14.964], [-4.67, 3.879, 14.953], [-8.846, 1.788, 16.386], [-4.667, 1.706, 16.38], [-0.467, 1.777, 16.351], [-10.947, 3.994, 16.363], [-6.755, 3.919, 16.377], [-2.572, 3.9, 16.362], [-8.847, 3.978, 17.805], [-4.668, 3.881, 17.809], [-0.466, 3.959, 17.763], [-10.963, 1.833, 17.841], [-6.755, 1.696, 17.878], [-2.554, 1.763, 17.845]]}}], "notes_on_the_results": {"notes": ["the search could add or remove atoms at the chemical potentials given, as if from a reservoir, and the interface energy includes what that gained; had the two crystals been their only source, with pure elements left over, the same cells would give 3.38 J/m², or less if those elements reacted in turn"]}, "run_times": ["structure search with the learned potential PET-MAD, 2 runs (159 to 234 atoms): 971 to 1,598 s each on 16 vCPUs (AMD EPYC).", "r²SCAN relaxation in our DFT code (234 atoms): 1,867 s on 16 vCPUs (Intel Xeon).", "r²SCAN single point in our DFT code (234 atoms): 1,666 s on 16 vCPUs (Intel Xeon)."]}